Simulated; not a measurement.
{"formula": "MgRhIrSn", "space_group": "F-43m", "property": "optical response and colour of a metal", "method": {"name": "r²SCAN", "program": "dft", "known_error": "In our tests on 21 metals, its reflectance near 633 nm missed the measured one by 4 percentage points in the median, but by 19 to 28 in copper, TiN and AuAl₂, and in an earlier test by 38 in VN."}, "notes": ["The spectrum is that of independent particles, without local fields or spin–orbit coupling. The free electrons' damping isn't calculated, but taken as 0.1 eV. The transitions between bands are smeared by 0.1 eV, and their lifetimes, which would smooth peaks and dips, are left out.", "A reflectance is a flat surface's at normal incidence, and the colour is that of its mirror reflection in daylight. They and ε are means over polarisations. The film is free-standing and has that mean ε, and the sunlight is AM1.5G. The sphere is far smaller than the wavelength, and a value for a range is a mean over photon energy.", "The lowest plasmon is taken as the first energy at which ε₁ rises through zero with an ε₂ under 2, or under 5 if that zero is sharp. The strongest peak of energy loss can lie far higher. Over 8 eV ε₁ often grazes zero, so the plasmon can be many eV wide, and another zero could have counted. Its energy hasn't been tested against measurement."], "values": {"unscreened_plasma_energy_of_free_electrons_eV": 4.52, "lowest_plasmon_eV": 18.17, "interband_onset_eV": null, "reflectance_percent": {"450 nm": 45, "550 nm": 49, "633 nm": 49, "650 nm": 49}, "permittivity_at_633_nm": {"ε1": 0.95, "ε2": 16}, "interband_ε2": {"0.5 eV": 30, "0.75 eV": 31, "1 eV": 27, "1.25 eV": 23, "1.5 eV": 19, "2 eV": 15, "3 eV": 11, "5 eV": 8.2}, "colour_CIELAB": {"L*": 75, "a*": 0, "b*": 3, "C*": 3}, "sunlight_absorbed_by_an_opaque_piece_percent": 46, "daylight_through_a_10_nm_film_percent": 29, "absorption_of_a_small_sphere_in_water_um2_per_um3": {"400 to 700 nm": 17, "700 to 1350 nm": 6.6}, "mean_interband_ε2_from_800_to_2500_nm": 26}, "structure": {"cell": {"a": 6.298}, "sites": [["Mg", "4a", 0, 0, 0], ["Rh", "4c", 0.25, 0.25, 0.25], ["Ir", "4d", 0.75, 0.75, 0.75], ["Sn", "4b", 0.5, 0.5, 0.5]], "relaxed_in": "r²SCAN", "starting_structure": "a calculated one from the Open Quantum Materials Database"}, "ground_state": {"method": "r²SCAN", "program": "dft", "energy_above_hull_meV_per_atom": 1, "magnetic_order": "none"}, "notes_on_the_results": {"notes": ["The mean ε₁ first rises through zero at 1.72 eV, but with an ε₂ of 17 that is too damped to count as a plasmon. The lowest zero that is sharp, or has little loss, is the plasmon at 18.17 eV.", "Up to 8 eV, the mean ε₂ of the transitions between bands has a local peak of 8.9 at 4.9 eV. It is already over 1 at 0.3 eV, the lowest energy that is looked at, so no onset is given. A clear window, in which it stays under 1 just above the plasmon, is looked for only where the plasmon lies under 5 eV.", "Between 0.5 and 5 eV, a small sphere of it in water absorbs with its most prominent peak at 4.25 eV, where its cross-section for each volume is 50 μm² per μm³ and ε is 0.58 + 6.7i. The sphere's plasmon needs ε₁ near −3.5 and a small ε₂."]}, "run_times": {"this_property": ["r²SCAN single point with independent-particle optics (4 atoms, 1,024 k-points, 30 empty bands, k·p interpolation between the k-points): 1.9 min on 4 vCPUs (AMD EPYC)."]}}